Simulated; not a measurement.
{"formula": "SiC", "space_group": "F-43m", "property": "point defect", "of": {"defect": "Co on C's site"}, "method": {"name": "r²SCAN supercell at one k-point, searched from several starting structures in PBEsol, corrected for its size, and set against HSE06's band edges, with the energies of the states that are stable or nearly so from a larger supercell of 144 atoms", "program": "VASP 6.6.1, with our DFT code for the band edges and the permittivity, and pydefect 0.10.1 for the correction", "known_error": "Twenty-nine levels of Ti to Cu, nearly all in tetrahedral semiconductors, were 0.2 eV from measured ones on average, but both in gaps of over 3.5 eV were 0.8 too high; formation energies were 0.5 eV off for Schottky and Frenkel pairs, nearly all in halides, and a like calculation of neutral oxygen vacancies was 0.8 eV off; those tests had no larger supercell. This method failed a later check on 3d metals on a host atom's site, though it would have passed without the cases in Ge. It missed 8 of 35 measured levels, and we allowed at most a fifth. With each missed one put at a band edge, it was off by 19% of the gap on average, and a guess of mid-gap by 23%. That leaves out 10 more, which it hadn't been run for. Of the 19 in hosts other than Ge it missed 1, and was off by 10%, against that guess's 24%."}, "notes": ["Where Co has a partly filled d or f shell, its levels are less sure, since r²SCAN misplaces such a shell.", "The remaining notes are on the crystal's structure and ground state.", "The gap in r²SCAN is typically 20 to 30% too narrow, by our tests."], "caution": "Some of these results are doubtful; see the notes after them.", "values": {"host_band_gap_eV": 2.23, "stable_charges": [2, 1, 0], "further_charges_may_be_stable": true, "transition_levels": [{"charges": "+2/+1", "above_valence_band_eV": 0.57, "below_conduction_band_eV": 1.66}, {"charges": "+1/0", "above_valence_band_eV": null, "below_conduction_band_eV": null}], "formation_energy_with_fermi_level_at_valence_band_top_eV": {"+3": 2.71, "+2": 2.67, "+1": 3.24, "0": null, "-1": 8.07}, "formation_energy_with_fermi_level_in_mid_gap_eV": 4.35, "growth_for_these_energies": {"favours_the_defect": "most", "chemical_potentials_from_elements_at_0_K_eV": {"Co": -0.36, "C": 0.0}, "in_equilibrium_with": ["solid CoSi from the Materials Project"]}, "unpaired_electrons": {"+2": 1, "+1": 0, "0": 1}, "capture_of_a_carrier": {"charge_before": 2, "captures": "electron", "zero_phonon_line_eV": 1.66, "relaxation_energy_eV": 0.37, "mean_phonon_energy_meV": 73, "huang_rhys_factor": 5.0, "classical_barrier_to_nonradiative_capture_eV": 1.14, "emission_peak_if_radiative_eV": 1.29, "emission_width_at_300_K_eV": 0.41}}, "structure": {"cell": {"a": 4.356}, "sites": [["Si", "4a", 0, 0, 0], ["C", "4c", 0.25, 0.25, 0.25]], "relaxed_in": "r²SCAN", "starting_structure": "a measured one from the Crystallography Open Database"}, "ground_state": {"method": "r²SCAN", "program": "our DFT code", "energy_above_hull_meV_per_atom": 0, "magnetic_order": "none"}, "notes_on_the_results": {"notes": ["Charges from +3 to −3 were calculated, in a supercell of 72 atoms whose images lie 9.7 Å apart. There, at one mean-value k-point, away from Γ, VASP relaxed 32 defect structures with PBEsol, and then, with r²SCAN, the best at each charge that the defect held. A relaxation stops, often at its first step in the second functional, once it is predicted to gain under 4 meV more in the first or 8 meV in the second, and that gain is counted. One that runs out of steps may have up to 50 meV left. The size correction (after Kumagai and Oba) uses a static permittivity of 9.8.", "Aligned by the mean electrostatic potential, HSE06's valence-band top lies 0.50 eV below r²SCAN's, and its conduction-band bottom 0.01 eV above r²SCAN's, whose gap is 1.72 eV with the supercell's settings. Unless it is said below, a deep level stays put while those edges move, so its depth changes by that edge's shift.", "With r²SCAN, VASP also relaxed the states that are stable or nearly so in a larger supercell, of 144 atoms whose images lie 12.7 Å apart, and corrected them likewise. That changed their energies by −0.07 eV at +3, −0.07 eV at +2, −0.08 eV at +1, −0.05 eV at 0 and −0.04 eV at 0 with the electron trapped. The results include those changes, while the structures, the relaxation that follows a capture and any other state's energy are the first cell's. Counting from the valence-band top, the first cell alone gave (+2/+1) at 0.58 eV; (+1/0) at 2.05 eV. Not all of that is settled.", "It isn't known whether the defect can turn negative.", "At a charge of +1, it has 3 Si at 2.09 Å and 3 C at 2.14 Å, where C had 4 Si at 1.89 Å (of which 1 Si is now 3.34 Å away), and lies 1.4 Å off the site. At a charge of +2, with one unpaired electron and 80% of the atoms' spin on one Co, it has 3 C at 2.05 to 2.10 Å and 3 Si at 2.16 Å, where C had 4 Si at 1.89 Å (of which 1 Si is now 3.51 Å away), and lies 1.5 Å off the site. At a charge of 0 the defect has the localised electron. 31% of its orbital is on one Si, with 13% on one Co nearby. The Si's 3 bonds to C, of 1.86 Å, lengthen by 0.03 Å.", "At a charge of −1 it or the atoms near it can rearrange, but the best such structure that was found misses being stable by 0.51 eV where it comes nearest: it has 4 Si at 2.13 to 2.18 Å, where C had 4 Si at 1.89 Å, and lies 0.5 Å off the site, and one Si atom has moved 0.8 Å away from the defect's site.", "At a charge of +2 the defect can capture an electron from the conduction-band bottom, which frees 1.66 eV. The atoms then move, by 1.1 amu^½ Å in mass-weighted distance, and give 0.37 eV to phonons, so the emission peaks at 1.29 eV. Of that relaxation, 0.09 eV is the correction for the cell's size, mostly for the ions' polarisation beyond it. The motion and its forces are only those within the cell. By the forces that set off that motion, the phonons' mean energy is 73 meV, and so the Huang–Rhys factor is 5.0. That makes the band 0.39 eV wide at half its height in the cold, and 0.41 eV at 300 K. The two states' parabolas cross 1.1 eV up, which is the classical barrier to capture without light. Any error in HSE06's gap passes into these energies. Stiff modes rule the phonons' mean energy, so the Huang–Rhys factor is a lower bound. This isn't the light of a transition within Co's own d or f shells, which wasn't calculated. In our tests in GaN, this method's emission peaks were 0.15 to 0.9 eV too low.", "At a charge of 0 the electron is loosely trapped. In our tests such ones came out up to 1.1 eV deeper than in HSE06, so that charge's energy and levels aren't settled.", "These numbers aren't settled, and are only for information. With the Fermi level at the valence-band top, the formation energy came out at 5.33 eV at a charge of 0. A localised carrier's energy is from an orbital of the distorted cell without it, and moves with its band edge from r²SCAN to HSE06. Counted from the valence-band top, the runs put the level (+1/0) at 2.09 eV.", "The size correction reaches 2.0 eV in the first supercell, so the energy at a charge of +3 is less sure. Only the nearest neighbours are listed, so longer bonds may be left out.", "The functionals r²SCAN, HSE06 and DD-RSH-CAM agree that this defect can turn positive (a donor level), but not on its charges: in r²SCAN and HSE06 it is stable at a charge of +2, +1 and 0; in DD-RSH-CAM at +3, +2, +1 and 0. A level counts here however deep it is, and needn't dope the crystal. Further charges may be stable in each. Of the levels that can be compared, (+2/+1) differs most: r²SCAN, HSE06 and DD-RSH-CAM put it 26%, 33% and 78% of the way up their gaps, and differ by 52% of the gap. Levels that aren't settled in r²SCAN are left out of this comparison, and the functionals may differ more on those. These results aren't independent: each hybrid starts from r²SCAN's structures and spins and tries no other charge, and r²SCAN takes HSE06's band edges.", "Across a series of dopants on C's site in this crystal, r²SCAN, HSE06 and DD-RSH-CAM only partly agree on the trend of the levels that all three give as values. Among 7 dopants, 14 pairs of those levels have the same charges and lie at least 5% of the gap apart in some functional, and all three put 10 of these pairs in the same order. That leaves out any level that one of them doesn't settle, on which they may agree less. On whether a dopant can turn positive, negative, both or neither anywhere in the gap, they agree for 7 of the 7 whose stable charges all three give."]}, "run_times": {"this_property": ["Our DFT code, r²SCAN single point (2 atoms, 432 k-points): 3 s on 4 vCPUs (AMD EPYC).", "Our DFT code, HSE06 single point with band energies (2 atoms, 432 k-points, bands at 1 k-point): 4 s on 16 vCPUs (AMD EPYC).", "Our DFT code, r²SCAN single point with band energies (2 atoms, 10×10×10 k-mesh, bands at 4 k-points): 3 s on 4 vCPUs (AMD EPYC).", "Our DFT code, r²SCAN DFPT Γ-point phonons, permittivity and Born charges with their ground state (2 atoms, 432 k-points, further k-points of its own for the field's response): 5 s on 4 vCPUs (AMD EPYC).", "pydefect, finite-size charge corrections, 45 runs: 1 to 3 s each on 4 vCPUs (AMD EPYC), summing to 95 s.", "Its runs, timed or not, include those on the perfect crystal, and any on an element, but not those behind its hull of competing phases."]}}